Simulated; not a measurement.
{"property": "hyperfine couplings of a paramagnetic defect, as ESR and ENDOR would see them", "host": "α-Al₂O₃", "formula": "Al2O3", "defect": "Si on a site of Al next to a vacancy of O", "symbol": "Si_Al–v_O", "charge": -2, "spin_S": "1/2", "method": "Every coupling is calculated by DFT, and not measured, in the plane-wave PAW program VASP 6.6.1 (a patched build), with the tensors as in Szász, Hornos, Marsman and Gali (Phys. Rev. B 88, 075202). Each is under its method's name: the screened hybrid HSE06; DD-PBE0, an unscreened hybrid with a share of 1/ε∞ = 0.322 of exact exchange (with ε∞ from r²SCAN in our DFT code); the meta-GGA r²SCAN; or the GGA PBEsol. With less exact exchange a trapped carrier tends to spread further. The cell has 190 sites, on r²SCAN's lattice from our DFT code, with the Γ point alone, a cutoff of 400 eV and the PAW files Al_GW, O and Si_GW. The starting structure and the spin came from an earlier search over sites, shapes and spins, in r²SCAN and HSE06 in our DFT code. HSE06 relaxed it at that spin, aiming at forces under 0.05 eV/Å. Each method was then made self-consistent at that one structure and spin, from HSE06's orbitals. The contact term includes VASP's perturbative term for the core's polarisation at O, which VASP finds with a GGA's potential in every method. It leaves out the frozen core's polarisation at Al and Si. The calculation is scalar-relativistic, with no spin–orbit coupling, and so has no g shift and no orbital term. It has no vibrations either. Nuclear spins, moments and abundances are from EasySpin's table, after Stone (IAEA INDC(NDS)-0658 and 0650).", "lab_check": "For nuclei other than transition-metal guests' own, the method passed its check against 73 measured couplings of 45 centres: HSE06's median error in a coupling's size was 7%, with 65 within 30%. DD-PBE0's was 7%, r²SCAN's 10% and PBEsol's 19%. HSE06's median error in 16 measured quadrupole couplings' sizes was 8%, and 58 of 71 centres had the point group of their source's model. Signs weren't checked, and many of the measured values were read from abstracts or from others' tables. Another 8 measured centres have no finished calculation.", "known_error": "In tests in HSE06 on a few centres, the largest coupling of the atom with the most spin changed by up to 7% in a cell twice as large (5 centres, in SiC, AlN, Si₃N₄ and HfO₂), by up to 3% with a higher cutoff and finer grids (9 centres), and by under 1% when relaxed further (10). In the first two of those tests, weaker couplings changed by up to 11% and 6%. All of those were at the Γ point. For five more centres in smaller cells of InGaZnO₄, In₂O₃ and ZnO, three of them at a mean-value point, the higher cutoff and finer grids changed none by over 4%. In narrower gaps the spin reaches further, and the errors are larger: for Se⁺ in Si, in PBEsol, 512 sites on a mesh changed the nearest Si's coupling by about 20%, and a weaker one by over a factor of two. Each PAW file was tested on a few small radicals or free ions, against all-electron X2C in PySCF in the same functional, with the coupling's operator by our own code. Each isotope below has VASP's error in a for the worst test with s-like spin, and for the worst with pure p or d spin, whose a comes from polarisation alone, where there was such a test. Those errors are percentages of the all-electron HSE06 value, and a positive one lies on the side away from zero. With p or d spin, much of r²SCAN's and PBEsol's difference from HSE06 in a is this error in the core's treatment, so b and the atoms' spins compare the functionals more fairly. The field gradients weren't tested in that way. Quadrupole couplings of B, Zn, Ga, Ge and In may be somewhat off. Searching 61 defects again, with three times the random moves, found a lower state at 7 of their 183 stable charges (4%).", "definitions": "Couplings are for H = S·A·I, with the state's whole spin S, and include the sign of the isotope's magnetic moment. The isotropic part a is the contact term. The axial part b is half of the dipolar principal value of largest size, so an axial tensor has a + 2b along its axis and a − b across it. At g = 2, 28.0 MHz splits a line by 1 mT. Vzz is the electric field gradient's principal value of largest size, and η is |Vxx − Vyy|/|Vzz|. In the methods other than HSE06, b and Vzz are from the principal values whose axes lie nearest to HSE06's. An atom's spin is the net spin, in electrons, of all the space that is nearer to it than to any other atom, so a vacancy's is shared among its neighbours. The parts by angular momentum are those within its PAW sphere, which misses much of a diffuse orbital and can take in some of a neighbour's. Places are in Å from the defect's middle. They and the axes are in the Cartesian frame of the primitive cell below. A small v is a vacancy.", "notes": ["The quadrupole coupling of Al may be somewhat too small, through its PAW file."], "structure_in_HSE06": {"in_words": "One Si lies 0.81 Å from a 4-fold site of O, with 2 O at 1.90 to 2.37 Å and 2 Al at 2.29 to 2.33 Å. A 6-fold site of Al is empty, 1.13 Å from the Si.", "atoms_as_element_x_y_z_spin": ["Si -0.16 0.49 -0.22 0.58", "O 0.79 0.85 1.38 0.02", "O -0.64 -2.17 -0.65 0.07", "O 2.02 -0.31 -0.68 0.08", "O 0.91 -1.81 1.68 0.01", "O -1.48 -0.53 1.83 0.01", "Al 0.30 2.35 -1.50 0.04", "Al -2.24 0.73 0.81 0.05", "Al 0.10 -0.56 2.75 0.00"]}, "spin_on_all_atoms_by_element": {"HSE06": {"Al": 0.11, "O": 0.3, "Si": 0.58}, "DD-PBE0": {"Al": 0.11, "O": 0.3, "Si": 0.59}, "r²SCAN": {"Al": 0.1, "O": 0.3, "Si": 0.6}, "PBEsol": {"Al": 0.12, "O": 0.32, "Si": 0.55}}, "isotopes": {"²⁹Si": {"I": "1/2", "γ/2π_MHz/T": -8.465, "natural_abundance_percent": 4.6832, "tests_on_radicals": {"with s-like spin": {"all_electron_a_in_HSE06_MHz": -416, "VASP's_error_percent": {"HSE06": 1, "r²SCAN": -5, "PBEsol": 2}}, "with pure p spin": {"all_electron_a_in_HSE06_MHz": -145, "VASP's_error_percent": {"HSE06": 3, "r²SCAN": -15, "PBEsol": 8}}, "VASP's_error_in_b_in_HSE06_percent": -1}}, "²⁷Al": {"I": "5/2", "γ/2π_MHz/T": 11.103, "Q_barn": 0.1466, "natural_abundance_percent": 100.0, "tests_on_radicals": {"with s-like spin": {"all_electron_a_in_HSE06_MHz": 640, "VASP's_error_percent": {"HSE06": -1, "r²SCAN": -5, "PBEsol": 0}}, "with pure p spin": {"all_electron_a_in_HSE06_MHz": -118, "VASP's_error_percent": {"HSE06": 4, "r²SCAN": 11, "PBEsol": -4}}, "VASP's_error_in_b_in_HSE06_percent": 0}}, "¹⁷O": {"I": "5/2", "γ/2π_MHz/T": -5.774, "Q_barn": -0.0256, "natural_abundance_percent": 0.038, "tests_on_radicals": {"with s-like spin": {"all_electron_a_in_HSE06_MHz": -275, "VASP's_error_percent": {"HSE06": 3, "r²SCAN": 15, "PBEsol": 6}}, "with pure p spin": {"all_electron_a_in_HSE06_MHz": -58.8, "VASP's_error_percent": {"HSE06": 5, "r²SCAN": 69, "PBEsol": 19}}, "VASP's_error_in_b_in_HSE06_percent": 2}}}, "about_the_shells": "No symmetry was imposed on the runs. The approximate point group has those of the crystal's operations that keep the nearby atoms within 0.07 Å (0.2 Å in a flexible network, if its bonds match), and the main spins and their couplings within 15%, in HSE06 or on a mesh if one was run. Spins and tensors are averaged over it, since the supercell and its k-point often have less symmetry than the defect. Where they split like nuclei by more than that, the group found is too low. A shell is the nuclei of one element that lie about as far from the defect's middle and whose principal values match within about 5% of the largest, by symmetry or by chance. Its values are their mean, and its place, neighbours and axis are those of one of them. Only the defect's own atoms, those with the most spin and the most strongly coupled are given, and none that lies nearly as close to the defect's image in the next cell. The values are for one frozen structure, whose spin can be gathered on fewer atoms than ESR finds. A real centre that hops or tunnels between like distortions shows their average, and one on another of the host's sites may differ.", "approximate_point_group": "C1", "shells": [{"nucleus": "²⁹Si", "count": 1, "role": "the defect's own and the one with the most spin in HSE06", "place_Å": "-0.16 0.49 -0.22", "neighbours": "1 O at 1.90 Å", "spin_on_each_atom": {"HSE06": 0.585, "DD-PBE0": 0.591, "r²SCAN": 0.596, "PBEsol": 0.552}, "spin_in_its_sphere_in_HSE06": {"s": 0.086, "p": 0.225}, "isotropic_a_MHz": {"HSE06": -763, "DD-PBE0": -781, "r²SCAN": -821, "PBEsol": -705}, "axial_b_MHz": {"HSE06": -73.8, "DD-PBE0": -74.4, "r²SCAN": -74.0, "PBEsol": -69.6}, "principal_values_in_HSE06_MHz": [-911, -697, -682], "axis_of_b_in_HSE06": "-0.37 0.88 0.30"}, {"nucleus": "²⁷Al", "count": 1, "place_Å": "-2.24 0.73 0.81", "from_the_nearest_atom_with_the_most_spin_Å": 2.33, "neighbours": "5 O at 1.79 to 2.16 Å", "spin_on_each_atom": {"HSE06": 0.051, "DD-PBE0": 0.051, "r²SCAN": 0.052, "PBEsol": 0.05}, "spin_in_its_sphere_in_HSE06": {"s": 0.012, "p": 0.012, "d": 0.004}, "isotropic_a_MHz": {"HSE06": 110, "DD-PBE0": 109, "r²SCAN": 110, "PBEsol": 110}, "axial_b_MHz": {"HSE06": 5.99, "DD-PBE0": 6.03, "r²SCAN": 6.25, "PBEsol": 5.54}, "principal_values_in_HSE06_MHz": [122, 104, 103], "axis_of_b_in_HSE06": "0.74 0.35 -0.58", "quadrupole_coupling_eQVzz/h_MHz": {"HSE06": -15.0, "DD-PBE0": -15.3, "r²SCAN": -14.9, "PBEsol": -14.1}, "η_in_HSE06": 0.53}, {"nucleus": "¹⁷O", "count": 1, "place_Å": "2.02 -0.31 -0.68", "from_the_nearest_atom_with_the_most_spin_Å": 2.37, "neighbours": "3 Al at 1.78 to 1.85 Å", "spin_on_each_atom": {"HSE06": 0.081, "DD-PBE0": 0.08, "r²SCAN": 0.081, "PBEsol": 0.083}, "spin_in_its_sphere_in_HSE06": {"s": 0.009, "p": 0.05}, "isotropic_a_MHz": {"HSE06": -82.1, "DD-PBE0": -83.7, "r²SCAN": -86.9, "PBEsol": -77.3}, "core's_part_of_a_in_HSE06_MHz": 7.53, "axial_b_MHz": {"HSE06": -10.7, "DD-PBE0": -10.7, "r²SCAN": -11.0, "PBEsol": -10.7}, "principal_values_in_HSE06_MHz": [-104, -71.5, -71.4], "axis_of_b_in_HSE06": "0.99 -0.10 -0.02", "quadrupole_coupling_eQVzz/h_MHz": {"HSE06": -2.28, "DD-PBE0": -2.3, "r²SCAN": -2.15, "PBEsol": -2.06}, "η_in_HSE06": 1.0}, {"nucleus": "¹⁷O", "count": 1, "place_Å": "-0.64 -2.17 -0.65", "from_the_nearest_atom_with_the_most_spin_Å": 2.74, "neighbours": "3 Al at 1.76 to 1.83 Å", "spin_on_each_atom": {"HSE06": 0.066, "DD-PBE0": 0.065, "r²SCAN": 0.067, "PBEsol": 0.069}, "spin_in_its_sphere_in_HSE06": {"s": 0.006, "p": 0.034}, "isotropic_a_MHz": {"HSE06": -57.6, "DD-PBE0": -58.5, "r²SCAN": -62.5, "PBEsol": -54.9}, "core's_part_of_a_in_HSE06_MHz": 5.08, "axial_b_MHz": {"HSE06": -7.41, "DD-PBE0": -7.39, "r²SCAN": -7.96, "PBEsol": -7.73}, "principal_values_in_HSE06_MHz": [-72.4, -50.2, -50.1], "axis_of_b_in_HSE06": "0.26 0.96 0.09", "quadrupole_coupling_eQVzz/h_MHz": {"HSE06": 3.05, "DD-PBE0": 3.1, "r²SCAN": 2.96, "PBEsol": 2.74}, "η_in_HSE06": 0.58}, {"nucleus": "¹⁷O", "count": 1, "place_Å": "-1.53 2.39 1.58", "from_the_nearest_atom_with_the_most_spin_Å": 2.96, "neighbours": "4 Al at 1.85 to 1.97 Å", "spin_on_each_atom": {"HSE06": 0.033, "DD-PBE0": 0.033, "r²SCAN": 0.035, "PBEsol": 0.034}, "spin_in_its_sphere_in_HSE06": {"s": 0.004, "p": 0.014}, "isotropic_a_MHz": {"HSE06": -33.4, "DD-PBE0": -33.2, "r²SCAN": -36.6, "PBEsol": -34.8}, "core's_part_of_a_in_HSE06_MHz": 1.88, "axial_b_MHz": {"HSE06": -3.13, "DD-PBE0": -3.14, "r²SCAN": -3.45, "PBEsol": -3.17}, "principal_values_in_HSE06_MHz": [-39.7, -30.3, -30.2], "axis_of_b_in_HSE06": "-0.29 0.58 0.76", "quadrupole_coupling_eQVzz/h_MHz": {"HSE06": 1.89, "DD-PBE0": 1.89, "r²SCAN": 1.8, "PBEsol": 1.77}, "η_in_HSE06": 0.55}, {"nucleus": "¹⁷O", "count": 1, "place_Å": "-2.97 2.15 -0.63", "from_the_nearest_atom_with_the_most_spin_Å": 3.29, "neighbours": "4 Al at 1.84 to 2.16 Å", "spin_on_each_atom": {"HSE06": 0.027, "DD-PBE0": 0.027, "r²SCAN": 0.026, "PBEsol": 0.028}, "spin_in_its_sphere_in_HSE06": {"s": 0.003, "p": 0.012}, "isotropic_a_MHz": {"HSE06": -29.2, "DD-PBE0": -28.9, "r²SCAN": -28.7, "PBEsol": -31.0}, "core's_part_of_a_in_HSE06_MHz": 1.61, "axial_b_MHz": {"HSE06": -2.76, "DD-PBE0": -2.77, "r²SCAN": -2.64, "PBEsol": -2.76}, "principal_values_in_HSE06_MHz": [-34.7, -26.4, -26.4], "axis_of_b_in_HSE06": "0.87 -0.48 0.14", "quadrupole_coupling_eQVzz/h_MHz": {"HSE06": 2.29, "DD-PBE0": 2.29, "r²SCAN": 2.19, "PBEsol": 2.13}, "η_in_HSE06": 0.37}, {"nucleus": "²⁷Al", "count": 1, "place_Å": "0.30 2.35 -1.50", "from_the_nearest_atom_with_the_most_spin_Å": 2.29, "neighbours": "5 O at 1.88 to 2.06 Å", "spin_on_each_atom": {"HSE06": 0.036, "DD-PBE0": 0.035, "r²SCAN": 0.033, "PBEsol": 0.039}, "spin_in_its_sphere_in_HSE06": {"s": 0.003, "p": 0.004, "d": 0.003}, "isotropic_a_MHz": {"HSE06": 23.1, "DD-PBE0": 21.5, "r²SCAN": 14.9, "PBEsol": 29.8}, "axial_b_MHz": {"HSE06": 3.71, "DD-PBE0": 3.7, "r²SCAN": 3.7, "PBEsol": 3.59}, "principal_values_in_HSE06_MHz": [30.5, 20.3, 18.5], "axis_of_b_in_HSE06": "-0.68 -0.26 0.69", "quadrupole_coupling_eQVzz/h_MHz": {"HSE06": -18.5, "DD-PBE0": -18.8, "r²SCAN": -18.3, "PBEsol": -17.2}, "η_in_HSE06": 0.2}, {"nucleus": "¹⁷O", "count": 1, "place_Å": "-0.55 3.80 -0.63", "from_the_nearest_atom_with_the_most_spin_Å": 3.36, "neighbours": "4 Al at 1.87 to 1.94 Å", "spin_on_each_atom": {"HSE06": 0.019, "DD-PBE0": 0.019, "r²SCAN": 0.019, "PBEsol": 0.021}, "spin_in_its_sphere_in_HSE06": {"s": 0.002, "p": 0.009}, "isotropic_a_MHz": {"HSE06": -17.2, "DD-PBE0": -16.8, "r²SCAN": -18.1, "PBEsol": -18.8}, "core's_part_of_a_in_HSE06_MHz": 1.32, "axial_b_MHz": {"HSE06": -2.12, "DD-PBE0": -2.1, "r²SCAN": -2.3, "PBEsol": -2.23}, "principal_values_in_HSE06_MHz": [-21.4, -15.1, -15.0], "axis_of_b_in_HSE06": "-0.05 0.99 -0.10", "quadrupole_coupling_eQVzz/h_MHz": {"HSE06": 2.28, "DD-PBE0": 2.29, "r²SCAN": 2.19, "PBEsol": 2.13}, "η_in_HSE06": 0.9}], "agreement_between_methods": {"about": "Each is against HSE06. The overlap is 1 − Σ|s − s′|/Σ(|s| + |s′|) over all atoms, and is 1 where their spins are the same. The counts and the mean are over the shells above that have a principal value of 5 MHz or more in HSE06, and the mean is of the changes' sizes, in the principal value whose axis lies nearest to that of HSE06's largest.", "DD-PBE0": {"overlap_of_the_atoms'_spins": 0.99, "shells_with_the_same_sign_of_a": "8 of 8", "same_strongest_shell": true, "mean_change_in_the_largest_principal_value_percent": 2}, "r²SCAN": {"overlap_of_the_atoms'_spins": 0.98, "shells_with_the_same_sign_of_a": "8 of 8", "same_strongest_shell": true, "mean_change_in_the_largest_principal_value_percent": 8}, "PBEsol": {"overlap_of_the_atoms'_spins": 0.97, "shells_with_the_same_sign_of_a": "8 of 8", "same_strongest_shell": true, "mean_change_in_the_largest_principal_value_percent": 7}}, "host_crystal": {"space_group": "R-3c", "primitive_cell_Å": ["-4.7596 0.0000 0.0000", "2.3798 -4.1219 0.0000", "-2.3798 1.3740 4.3321"], "supercell_matrix": [[-2, -3, -1], [0, 2, -1], [3, 0, -1]], "nearest_image_Å": 12.7}, "run_times": ["a rough start in PBEsol or PBEsol+U, an HSE06 relaxation, and the couplings in HSE06 and then in the three other methods, in VASP (189 atoms): 3,141 s on 16 vCPUs (Intel Xeon)."]}